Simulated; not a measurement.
{"formula": "LuCrO4", "space_group": "I4_122", "property": "band gap", "method": {"name": "HSE06, without phonons or spin–orbit coupling", "program": "dft", "known_error": "In our tests on 44 magnetic insulators of 3d metals, HSE06 missed the measured gap, mostly an edge of absorption, by 0.7 eV on average, and was usually too wide."}, "notes": ["The least direct gap is taken within one spin.", "HSE06's band edges were sought on its k-mesh, at points where the ground state's bands lie at or near their edges, and where its own levels pointed to a narrower gap. So a place that symmetry doesn't fix is usually taken from those bands, and is only rough.", "HSE06 can hold up moments and open a false gap in a compound that is really a metal, as many with one d electron or a mixed valence are.", "Coordinates of k are in the reciprocal axes of the conventional cell.", "The remaining notes are on the crystal's structure and ground state.", "r²SCAN+U can choose the wrong magnetic order, or give one to a crystal that really has none.", "With a U, an order of the d orbitals can distort a crystal far more than it really does."], "caution": "The crystal's structure or ground state is in some doubt; see the notes after the results.", "values": {"band_gap_eV": 1.89, "gap_type": "indirect", "valence_top_at": "near k = (0.5, 0.5, 0.43)", "conduction_bottom_at": "Γ", "least_direct_gap_eV": 2.27, "least_direct_gap_at": "Γ", "sizes_of_the_largest_moments_within_atomic_spheres_μB": {"Cr": 0.8}}, "structure": {"cell": {"a": 7.002, "c": 6.172}, "sites": [["Lu", "4a", 0, 0, 0], ["Cr", "4b", 0, 0, 0.5], ["O", "16g", 0.0044, 0.6856, 0.9259]], "relaxed_in": "r²SCAN+U (U = 1 eV on Cr)", "starting_structure": "a measured one from the Crystallography Open Database"}, "ground_state": {"method": "r²SCAN+U", "program": "dft", "energy_above_hull_meV_per_atom": 0, "band_gap_eV": 0.38, "magnetic_order": "ferromagnetic"}, "notes_on_the_results": {"notes": ["Both edges belong to the majority spin.", "The remaining notes are on the crystal's structure and ground state.", "The crystal's structure is within 0.1 Å of space group I4_1/amd.", "The crystal's relaxation began in space group I4_1/amd with 12 atoms in the primitive cell, and didn't keep that symmetry.", "Learned potentials relaxed some other structures of this formula and put them higher, and DFT didn't calculate them, so one may still be lower."]}, "run_times": {"this_property": ["HSE06 single point with band energies (12 atoms, 45 k-points, bands at 7 k-points, spin-polarised): 52 s on 16 vCPUs (AMD EPYC)."]}}